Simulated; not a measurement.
{"formula": "Rb2PdCl2F4", "space_group": "I4/mmm", "property": "band gap", "method": {"name": "HSE06, without phonons or spin–orbit coupling, but for the values that name the coupling", "program": "dft", "known_error": "We have no test on such crystals, and in our tests on nine compounds of Pd, Pt or Ir without moments, none an oxide, fluoride or chloride, HSE06 missed the measured gap by 0.3 eV on average, either way."}, "notes": ["If this gap lies between the filled and the empty d levels of Pd, excitations within that shell can absorb light far below it.", "Coordinates of k are in the reciprocal axes of the conventional cell."], "values": {"band_gap_eV": 2.87, "gap_type": "direct", "valence_top_at": "zone-boundary point k = (0, 0, 1)", "conduction_bottom_at": "zone-boundary point k = (0, 0, 1)", "least_direct_gap_eV": 2.87, "band_gap_with_spin_orbit_eV": 2.81}, "structure": {"cell": {"a": 6.701, "c": 8.105}, "sites": [["Rb", "4d", 0, 0.5, 0.25], ["Pd", "2a", 0, 0, 0], ["Cl", "4e", 0, 0, 0.2846], ["F", "8h", 0.2037, 0.2037, 0]], "relaxed_in": "r²SCAN", "starting_structure": "a calculated one, made by putting other elements into a structure from the Materials Project or the Crystallography Open Database and relaxing it with the learned potential PET-OMat"}, "ground_state": {"method": "r²SCAN", "program": "dft", "energy_above_hull_meV_per_atom": 26, "band_gap_eV": 1.72, "magnetic_order": "none"}, "notes_on_the_results": {"notes": ["The gap with spin–orbit coupling is HSE06's, less the 0.06 eV that the coupling takes from the gap in r²SCAN on this structure."]}, "run_times": {"this_property": ["HSE06 single point with band energies (9 atoms, 75 k-points, bands at 4 k-points): 14 s on 16 vCPUs (Intel Xeon).", "r²SCAN+SOC single point with band energies (9 atoms, 75 k-points, with a search for the band edges over many further k-points): 7 s on 16 vCPUs (Intel Xeon).", "Together these used 5.6 vCPU-minutes.", "Of these, the runs added for a study of the band edges with spin–orbit coupling (methods run: r²SCAN+SOC) used 1.9 vCPU-minutes.", "A calculation may also rest on runs that weren't added for it."]}}